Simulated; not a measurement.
{"material": "amorphous SiO₂/largely crystalline HfO₂ with an oxide layer of 75% Sn and 25% La", "family": "dipole layers between amorphous silica and largely crystalline hafnia", "design": {"dopant": "Sn", "codopant": "La", "share": 25}, "added_cations_1e14_per_cm2": {"La": 1.81, "Sn": 5.44}, "method": "Learned potentials made this structure. NEP89 quenched the two films, and PET-MAD relaxed them, and then, with every mass set to 25 u, melted the middle of the stack at 5000 K, held it at 3200 K for 4.5 ps, cooled it to 1400 K in 9 ps and then to 100 K, and relaxed it. r²SCAN at 500 eV (PAW, Γ point, dipole correction) then relaxed it for up to 12 steps, towards 0.12 eV/Å. Atoms tagged 0 stayed where the potentials put them, and those tagged 2 moved as one body. The undoped stacks' and crystalline oxides' values were calculated beforehand in the DFT code, with the same PAW files. A threshold shift is the vacuum step of a blank, which is the same stack with a layer of HfO₂, less this stack's.", "check_against_measurements": "This method missed its check: for six elements, differences between mean shifts were 0.32 V off, where 0.25 was allowed and predicting no change gives 0.44. That supports a large change's direction, and not its size. The other quantities are unchecked. No measured shift was compared for Sn.", "limits": "There is no silicon channel, gate metal or fixed charge, and the layer was put at the interface by hand. The potentials have no explicit long-range electrostatics. PET-MAD's energies favour large dipoles more than r²SCAN's do, so it probably exaggerates differences between layers. The slab's free faces can set its gap. The melt's height is fixed by an assumed volume for each oxide, which the added thickness mostly repeats.", "note": "This is one small glass. Its step scatters from glass to glass by 0.6 to 1.2 V, depending on the layer, so only the mean of many is a prediction. A state's shares are as the DFT code divides it among the atoms, and another division would give other shares.", "zero_of_the_shifts": "The blank only adds HfO₂ to HfO₂, which should shift nothing, yet its vacuum step lies 0.26 ± 0.05 V from that of the stack with no layer, for an unknown cause. So the zero of these shifts is unsure by about that much, and those from the blank were mostly more negative than the measured ones. This layer's mean shift is negative from the blank and positive from the stack with no layer, so the calculation doesn't show which way it moves a threshold.", "threshold_shift_of_all_cells_V": {"mean": -0.218, "standard_error": 0.074, "cells": 124, "mean_from_the_stack_with_no_layer": 0.048}, "r2SCAN": {"vacuum_step_hafnia_less_silica_eV": -2.007, "slab_gap_eV": 2.53, "highest_filled_state_shares": {"O": 0.96, "Si": 0.02, "Hf": 0.0, "La": 0.0, "Sn": 0.02}, "lowest_empty_state_shares": {"O": 0.59, "Si": 0.01, "Hf": 0.05, "La": 0.01, "Sn": 0.34}, "threshold_shift_V": 0.422, "largest_force_left_eV_per_angstrom": 0.096, "dopants": {"La": {"effective_coordination_number": 6.12, "oxygen_bond_angstrom": 2.515, "share_of_its_oxygens_on_Si": 0.18, "share_of_its_oxygens_on_Hf": 0.55}, "Sn": {"effective_coordination_number": 4.87, "oxygen_bond_angstrom": 2.034, "share_of_its_oxygens_on_Si": 0.25, "share_of_its_oxygens_on_Hf": 0.54}}, "Si_O_Si_bridges": 44, "oxygens_on_one_Si": 8, "O_O_bonds": 0}, "structure_from_the_learned_potentials": {"cell_angstrom": [10.5, 10.5, 29.0], "elements": "O O Si O O O O Si O O O Si O O O Si O Si Si O O O O O O O Si O Si Si O O O Si O O Si O Si O Si O O O O Si O O Si O Si O O O O Si O O Si O O Si Si O O Si Si O Si Si O O O Hf O Hf O Hf Hf Hf Hf Hf O O O O O Hf O O O O O O O Hf O Hf O Hf O Hf O O Hf O Hf O Hf O O O Hf O O O O Hf O O O O O Hf O Hf Hf O O O Hf O Hf O O O O Hf O Hf O O O O La Sn O O O O O La O Sn O Sn O Sn O O O Sn O O O O Sn", "tags": "01110110011110011111010011011001010100000110011000001100011110110000110111122212122222121112121122212221112212111122212212121121121111112222212111111111111111111111111", "positions_angstrom": [[8.967, 6.445, 8.066], [1.596, 9.129, 14.414], [0.232, 4.167, 11.172], [5.1, 6.729, 9.609], [9.405, 0.626, 7.952], [8.479, 6.152, 12.491], [9.496, 4.649, 10.208], [9.169, 3.607, 6.197], [5.308, 5.463, 5.239], [4.574, 4.967, 11.535], [8.136, 8.742, 12.304], [7.655, 7.326, 11.74], [3.513, 7.464, 11.435], [7.286, 8.563, 7.83], [1.901, 3.538, 7.479], [1.504, 9.715, 12.869], [7.77, 0.104, 10.125], [2.026, 4.359, 8.874], [9.201, 10.462, 9.431], [2.898, 9.464, 9.632], [4.008, 9.13, 7.319], [3.616, 4.7, 9.0], [6.119, 5.39, 7.671], [0.86, 5.498, 8.74], [5.377, 0.145, 11.225], [8.578, 1.154, 12.754], [3.455, 10.267, 8.315], [10.309, 2.882, 12.068], [2.771, 8.862, 11.121], [6.698, 5.622, 6.119], [3.082, 10.198, 5.157], [10.229, 0.682, 10.501], [2.336, 0.606, 7.491], [0.774, 7.85, 15.095], [7.866, 4.524, 5.772], [0.498, 5.387, 12.212], [9.377, 0.523, 6.326], [7.292, 7.122, 5.764], [1.704, 3.716, 5.877], [3.676, 7.601, 5.024], [1.979, 0.696, 5.896], [1.189, 8.669, 11.644], [6.069, 7.08, 12.036], [3.804, 6.419, 7.203], [4.608, 0.813, 8.837], [4.924, 3.386, 11.536], [6.003, 2.714, 10.452], [8.884, 2.026, 5.873], [8.414, 7.812, 8.741], [9.402, 3.874, 7.783], [4.685, 5.792, 8.394], [0.396, 0.261, 5.748], [1.523, 3.703, 10.28], [6.143, 10.031, 13.81], [2.661, 4.949, 5.314], [9.754, 5.168, 8.687], [0.123, 4.007, 5.515], [1.985, 4.73, 18.259], [10.016, 1.29, 11.989], [7.466, 1.03, 15.963], [7.8, 7.259, 10.132], [7.172, 8.71, 6.196], [9.874, 5.934, 13.281], [3.771, 2.302, 11.042], [8.358, 9.813, 5.827], [4.127, 9.036, 5.702], [3.829, 6.07, 5.62], [2.122, 2.226, 5.32], [4.819, 6.542, 11.195], [4.969, 1.387, 10.309], [5.762, 9.239, 5.53], [9.573, 8.884, 9.11], [7.46, 9.741, 20.252], [7.399, 3.261, 18.625], [5.566, 2.08, 18.338], [3.858, 9.482, 22.442], [0.356, 5.601, 23.922], [2.105, 1.646, 23.545], [7.378, 8.475, 18.527], [7.353, 4.238, 22.452], [5.647, 5.969, 19.922], [2.106, 6.898, 23.55], [9.096, 5.649, 21.97], [7.358, 8.046, 23.976], [9.094, 0.398, 21.959], [0.356, 8.044, 23.972], [2.191, 2.129, 18.189], [0.355, 4.235, 22.447], [9.112, 9.895, 18.236], [4.435, 1.502, 15.526], [1.94, 10.017, 18.159], [5.608, 8.368, 22.161], [5.627, 9.641, 18.512], [2.104, 5.648, 21.966], [2.109, 7.492, 18.257], [0.342, 8.499, 18.585], [7.353, 2.793, 23.974], [7.355, 9.484, 22.442], [9.102, 3.122, 22.158], [9.124, 5.948, 19.883], [9.105, 8.368, 22.158], [0.354, 9.483, 22.443], [7.35, 0.351, 23.916], [0.406, 4.548, 20.314], [1.902, 4.684, 16.093], [0.33, 9.756, 20.246], [9.101, 1.648, 23.544], [5.604, 3.122, 22.16], [2.092, 0.71, 19.843], [5.607, 5.65, 21.968], [3.709, 9.783, 20.201], [9.745, 4.869, 14.467], [0.277, 3.317, 18.622], [3.831, 1.8, 20.139], [3.857, 0.348, 23.915], [2.107, 3.119, 22.155], [0.356, 2.792, 23.967], [9.087, 0.696, 19.853], [5.603, 0.399, 21.956], [3.856, 8.043, 23.972], [7.37, 4.51, 20.322], [2.106, 8.369, 22.158], [5.339, 5.181, 14.741], [5.607, 6.897, 23.555], [9.121, 7.362, 18.357], [3.894, 3.263, 18.67], [5.603, 1.644, 23.545], [0.405, 7.063, 20.072], [3.786, 4.562, 20.284], [0.347, 0.351, 23.915], [5.596, 0.67, 19.859], [5.424, 2.975, 13.027], [2.147, 6.014, 19.825], [1.653, 6.592, 15.585], [7.302, 7.073, 20.07], [0.356, 1.806, 20.045], [7.352, 5.602, 23.932], [9.104, 6.899, 23.554], [3.852, 2.791, 23.974], [3.856, 4.235, 22.449], [2.102, 0.396, 21.962], [9.121, 4.575, 18.464], [3.855, 5.601, 23.924], [9.08, 2.091, 18.256], [8.957, 2.913, 15.183], [5.775, 10.395, 15.654], [5.614, 4.557, 18.508], [3.031, 9.967, 12.34], [7.241, 3.929, 16.601], [0.413, 3.488, 16.562], [3.916, 4.171, 16.688], [2.154, 0.74, 16.042], [7.32, 8.944, 16.428], [3.764, 8.72, 18.363], [10.283, 7.386, 13.921], [5.837, 5.366, 16.608], [5.928, 6.979, 17.813], [8.928, 10.122, 16.196], [4.005, 7.111, 19.762], [7.35, 1.768, 20.098], [0.002, 8.604, 16.347], [7.113, 10.412, 12.097], [4.052, 9.494, 16.443], [2.486, 3.449, 14.639], [0.624, 0.554, 12.959], [10.315, 0.885, 15.684], [4.471, 3.339, 14.694]]}, "structure_after_r2SCAN": {"cell_angstrom": [10.5, 10.5, 29.0], "elements": "O O Si O O O O Si O O O Si O O O Si O Si Si O O O O O O O Si O Si Si O O O Si O O Si O Si O Si O O O O Si O O Si O Si O O O O Si O O Si O O Si Si O O Si Si O Si Si O O O Hf O Hf O Hf Hf Hf Hf Hf O O O O O Hf O O O O O O O Hf O Hf O Hf O Hf O O Hf O Hf O Hf O O O Hf O O O O Hf O O O O O Hf O Hf Hf O O O Hf O Hf O O O O Hf O Hf O O O O La Sn O O O O O La O Sn O Sn O Sn O O O Sn O O O O Sn", "tags": "01110110011110011111010011011001010100000110011000001100011110110000110111122212122222121112121122212221112212111122212212121121121111112222212111111111111111111111111", "positions_angstrom": [[8.967, 6.445, 8.066], [1.558, 9.336, 14.362], [0.231, 4.213, 11.145], [5.097, 6.734, 9.611], [9.405, 0.626, 7.952], [8.516, 6.131, 12.568], [9.475, 4.676, 10.208], [9.169, 3.607, 6.197], [5.308, 5.463, 5.239], [4.534, 4.965, 11.504], [8.109, 8.719, 12.34], [7.671, 7.294, 11.763], [3.538, 7.486, 11.46], [7.286, 8.563, 7.83], [1.901, 3.538, 7.479], [1.547, 9.839, 12.796], [7.777, 0.078, 10.107], [2.023, 4.354, 8.867], [9.213, 10.463, 9.418], [2.908, 9.453, 9.62], [4.008, 9.13, 7.319], [3.61, 4.703, 9.001], [6.119, 5.39, 7.671], [0.86, 5.498, 8.74], [5.389, 0.134, 11.185], [8.588, 1.164, 12.709], [3.455, 10.267, 8.315], [10.239, 2.976, 12.081], [2.808, 8.88, 11.114], [6.698, 5.622, 6.119], [3.082, 10.198, 5.157], [10.216, 0.746, 10.472], [2.336, 0.606, 7.491], [0.717, 8.064, 14.999], [7.866, 4.524, 5.772], [0.547, 5.477, 12.123], [9.377, 0.523, 6.326], [7.292, 7.122, 5.764], [1.704, 3.716, 5.877], [3.676, 7.601, 5.024], [1.979, 0.696, 5.896], [1.214, 8.752, 11.62], [6.094, 7.012, 12.042], [3.804, 6.419, 7.203], [4.608, 0.813, 8.837], [4.924, 3.393, 11.52], [6.011, 2.714, 10.456], [8.884, 2.026, 5.873], [8.414, 7.812, 8.741], [9.402, 3.874, 7.783], [4.685, 5.792, 8.394], [0.396, 0.261, 5.748], [1.502, 3.687, 10.269], [6.182, 10.148, 13.767], [2.661, 4.949, 5.314], [9.754, 5.168, 8.687], [0.123, 4.007, 5.515], [1.615, 5.023, 17.939], [10.017, 1.368, 11.952], [7.243, 1.238, 15.868], [7.839, 7.248, 10.157], [7.172, 8.71, 6.196], [9.997, 6.061, 13.231], [3.776, 2.302, 11.042], [8.358, 9.813, 5.827], [4.127, 9.036, 5.702], [3.829, 6.07, 5.62], [2.122, 2.226, 5.32], [4.821, 6.536, 11.195], [4.971, 1.391, 10.301], [5.762, 9.239, 5.53], [9.579, 8.883, 9.116], [7.243, 10.005, 20.029], [7.188, 3.498, 18.392], [5.359, 2.314, 18.107], [3.632, 9.754, 22.209], [0.131, 5.873, 23.689], [1.88, 1.918, 23.313], [7.158, 8.706, 18.331], [7.128, 4.51, 22.219], [5.422, 6.209, 19.68], [1.881, 7.17, 23.317], [8.871, 5.92, 21.738], [7.133, 8.318, 23.744], [8.868, 0.67, 21.726], [0.13, 8.316, 23.74], [1.991, 2.388, 18.028], [0.13, 4.507, 22.215], [8.89, 10.136, 17.997], [4.216, 1.676, 15.357], [1.702, 10.286, 17.943], [5.383, 8.64, 21.929], [5.41, 9.888, 18.297], [1.879, 5.919, 21.734], [1.882, 7.766, 18.074], [0.114, 8.749, 18.384], [7.128, 3.065, 23.742], [7.13, 9.756, 22.21], [8.877, 3.394, 21.926], [8.902, 6.186, 19.645], [8.88, 8.64, 21.926], [0.129, 9.755, 22.211], [7.125, 0.623, 23.684], [0.182, 4.802, 20.09], [1.501, 4.841, 15.742], [0.099, 10.017, 20.029], [8.876, 1.919, 23.312], [5.379, 3.393, 21.928], [1.877, 0.972, 19.626], [5.382, 5.922, 21.736], [3.486, 10.031, 19.976], [10.124, 5.057, 14.506], [0.06, 3.544, 18.407], [3.64, 2.044, 19.931], [3.632, 0.62, 23.682], [1.882, 3.39, 21.923], [0.131, 3.063, 23.735], [8.868, 0.942, 19.617], [5.378, 0.67, 21.724], [3.631, 8.315, 23.74], [7.148, 4.758, 20.08], [1.881, 8.64, 21.925], [5.084, 5.402, 14.53], [5.382, 7.169, 23.322], [8.891, 7.603, 18.156], [3.7, 3.484, 18.437], [5.378, 1.916, 23.312], [0.174, 7.306, 19.854], [3.545, 4.812, 20.02], [0.122, 0.622, 23.682], [5.393, 0.921, 19.634], [5.406, 3.051, 13.037], [1.899, 6.245, 19.549], [1.619, 6.836, 15.49], [7.066, 7.321, 19.866], [0.132, 2.059, 19.834], [7.127, 5.873, 23.7], [8.879, 7.17, 23.322], [3.627, 3.062, 23.742], [3.63, 4.507, 22.216], [1.877, 0.668, 21.73], [8.908, 4.818, 18.208], [3.63, 5.872, 23.691], [8.856, 2.329, 18.037], [8.751, 3.048, 15.011], [5.55, 10.599, 15.522], [5.407, 4.792, 18.26], [3.089, 10.013, 12.302], [7.023, 4.158, 16.337], [0.224, 3.425, 16.35], [3.647, 4.354, 16.468], [1.874, 1.06, 15.834], [7.086, 9.107, 16.244], [3.535, 8.975, 18.147], [10.303, 7.557, 13.775], [5.595, 5.603, 16.379], [5.732, 7.197, 17.594], [8.672, 10.263, 15.945], [3.793, 7.356, 19.51], [7.133, 2.029, 19.877], [-0.186, 8.794, 16.168], [7.128, 10.404, 12.041], [3.828, 9.716, 16.257], [2.284, 3.559, 14.41], [0.711, 0.708, 12.864], [10.022, 1.032, 15.393], [4.264, 3.527, 14.567]]}, "run_times": ["melt and quench of 2 cells with the learned potential PET-MAD, 64 runs (167 atoms): 2,199 to 6,487 s each on 4 vCPUs (AMD EPYC, Intel Xeon).", "r²SCAN relaxation, 127 runs (167 atoms): 126 to 1,233 s each on 16 vCPUs (AMD EPYC, Intel Xeon).", "HSE06 single point, 4 runs (167 atoms): 661 to 1,401 s each on 16 vCPUs (AMD EPYC, Intel Xeon)."]}